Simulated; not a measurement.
{"formula": "CdIn2O4", "space_group": "Fd-3m", "property": "an insulator's quasiparticle gap, as photoemission measures it", "method": {"name": "G₀W₀, starting from the crystal as relaxed in r²SCAN", "program": "dft", "settings": {"start": "PBE"}, "as_run": ["G₀W₀ from PBE, by the DFT code, on the structure that r²SCAN relaxed in the DFT code, with the screening's full dependence on frequency and without spin–orbit coupling or phonons."], "by_quantity": ["band gap, least direct gap: G₀W₀ from PBE"], "in_general": "One step of many-body perturbation theory corrects a starting functional's band edges for screened exchange and correlation. Excitons, phonons and spin–orbit coupling, which usually lower absorption edges, are left out. Started from r²SCAN it averaged 0.1 eV above 24 simple solids' measured gaps, and started from HSE06 0.3, scattering by 0.2. From r²SCAN, shallow filled d levels left gaps too narrow, by 1.4 eV in CuCl and 0.5 in ZnO, probably partly because our basis is incomplete. The DFT code calculates the quasiparticle levels. Our own scripts extrapolate them in plane waves and k-points, interpolate the corrections onto the crystal's denser bands, and for heavy atoms may estimate spin–orbit coupling from its effect in r²SCAN.", "caveats": ["One step of GW depends on its start. From PBE it usually leaves gaps too narrow, most with shallow filled d levels, or where it more than doubles PBE's gap.", "It is calculated as a normal spinel, with all the Cd on the tetrahedral sites. Real samples can be partly inverted."]}, "notes": ["G₀W₀ from PBE, by the DFT code, on the structure that r²SCAN relaxed in the DFT code, with the screening's full dependence on frequency and without spin–orbit coupling or phonons."], "structure": {"origin_choice": 2, "cell": {"a": 9.201}, "sites": [["Cd", "8a", 0.125, 0.125, 0.125], ["In", "16d", 0.5, 0.5, 0.5], ["O", "32e", 0.2631, 0.2631, 0.2631]], "relaxed_in": "r²SCAN", "starting_structure": "a measured one from the Crystallography Open Database"}, "values": {"band_gap_by_G₀W₀_from_PBE_in_eV": 2.41, "least_direct_gap_by_G₀W₀_from_PBE_in_eV": 2.48, "excess_of_the_least_direct_gap_over_the_band_gap_by_G₀W₀_from_PBE_in_eV": 0.07}, "notes_on_the_results": {"notes": ["Band gap by G₀W₀: 2.41 eV, indirect, from L to Γ. The least direct gap is 2.48 eV, at Γ.", "In PBE, G₀W₀'s two edge states lie 1.07 eV apart. With bare exact exchange in place of PBE's exchange and correlation they would lie 9.7 eV apart, so screening takes back 7.3 eV. The quasiparticles' weights Z are 0.73 at the top and 0.81 at the bottom.", "Convergence: 64 k-points, with the screening and the empty bands cut off at 100 eV, give an unconverged 1.92 eV. Extrapolating the mesh, from 27 and 64 points, changes that by +0.04 eV. Extrapolating the basis, by runs with harder PAW files and cutoffs of up to 260 eV on a coarser mesh, and by a remainder that is fitted to higher cutoffs in small cells, changes it by +0.45 eV. The numerical error is about ±0.09 eV, mostly from the basis."], "on_the_method": {"caveats": ["The numerical error is about ±0.09 eV, mostly from the basis."], "uncertainty_of_the_calculation": {"band gap": "0.09 eV"}}}, "run_times": {"this_calculation": ["G₀W₀@PBE quasiparticle energies with their ground state, 7 runs (14 atoms): from 31 s (4 k-points, 512 bands, 100 eV screening cutoff) to 20 min (4 k-points, 1,940 bands, 260 eV screening cutoff) on 4 vCPUs (Intel Xeon), summing to 40 min.", "r²SCAN single point with band energies (14 atoms, 4×4×4 k-mesh, bands at 7 k-points): 10 s on 4 vCPUs (Intel Xeon).", "r²SCAN+SOC single point with band energies (14 atoms, 4×4×4 k-mesh, with a search for the band edges over many further k-points): 12 s on 16 vCPUs (Intel Xeon).", "Together these used 2.7 vCPU-hours."]}}